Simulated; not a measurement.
{"formula": "RbCuICl6", "space_group": "C2", "property": "refractive index and optical absorption", "method": {"name": "r²SCAN+rVV10 by independent particles, moved to HSE06's gap, without excitons, local fields, phonons or spin–orbit coupling", "program": "dft", "known_error": "We have no test on magnets, and in our tests on 54 other crystals with direct gaps over 1.2 eV, it missed the refractive index measured below the gap by 3% on average."}, "notes": ["The onsets share the error of HSE06's gap. In our tests on 44 magnetic insulators of 3d metals, HSE06 missed the measured gap, mostly an edge of absorption, by 0.7 eV on average, and was usually too wide.", "The remaining notes are on the crystal's structure and ground state.", "Without a U, the gap in r²SCAN+rVV10 of a compound with moments on an open d shell can be several times too narrow.", "r²SCAN+rVV10 can choose the wrong magnetic order, or give one to a crystal that really has none."], "caution": "Some of these results are doubtful; see the notes after them.", "values": {"refractive_index_at_long_wavelengths": 1.92, "electronic_permittivity": 3.67, "refractive_index_at_589_nm": 2.01, "refractive_index_at_589_nm_by_polarisation": {"at 30° from c": 1.6, "at 45° from a": 2.14, "along b": 2.22}, "birefringence_at_long_wavelengths": 0.519, "birefringence_at_589_nm": 0.621, "abbe_number": 12, "onset_of_direct_absorption_at_1_per_μm_eV": 2.8, "onset_above_band_gap_eV": 0.05, "onset_of_direct_absorption_at_10_per_μm_eV": 4.18, "direct_absorption_at_589_nm_per_μm": 0, "efficiency_of_an_ideal_solar_cell_0.5_μm_thick_by_direct_absorption_percent": 4.3}, "structure": {"cell": {"a": 10.702, "b": 10.909, "c": 4.839, "beta": 104.35}, "sites": [["Rb", "2a", 0, 0, 0], ["Cu", "2b", 0, 0.7261, 0.5], ["I", "2b", 0, 0.3881, 0.5], ["Cl", "4c", 0.1307, 0.5772, 0.7695], ["Cl", "4c", 0.1391, 0.2367, 0.7902], ["Cl", "4c", 0.1552, 0.8647, 0.5919]], "relaxed_in": "r²SCAN+rVV10", "starting_structure": "a calculated one from the Alexandria database"}, "ground_state": {"method": "r²SCAN+rVV10", "program": "dft", "energy_above_hull_meV_per_atom": 91, "magnetic_order": "antiferromagnetic", "kind_of_order_is_decided_in_this_method": false}, "notes_on_the_results": {"notes": ["Every transition is moved up by 1.51 eV, which makes the least direct gap 2.80 eV, as in HSE06. The band gap in HSE06 is 2.75 eV, and without phonons nothing is absorbed between the two.", "The transition across r²SCAN+rVV10's least direct gap is weak: its Kane energy 2|p|²/m is 0.02 eV, as a mean over polarisations. The first transition at that point whose mean Kane energy is 1 eV or more lies 1.66 eV higher.", "The polarisations' onsets lie close together: their spread, from where one reaches 1 per μm to where all do, is 0.01 eV.", "Up to 10 eV, the mean ε₂, smoothed by 0.1 eV, has peaks of 0.68 at 3.2 eV, 7.0 at 4.8 eV and 4.5 at 5.5 eV.", "Sunlight (AM1.5G) offers 3.5 mA/cm² above the band gap of 2.75 eV, of which a film 500 nm thick on a mirror, with no reflection at its front, absorbs 1.9 by direct transitions. With only the radiative loss of a perfect absorber with that gap, a film's efficiency would be 4.3%. That is as uncertain as the absorption near the edge.", "The shift exceeds the gap that it corrects, so the strength of the absorption near the edge is uncertain. Where that absorption is strong, the index is uncertain too, even at long wavelengths. In a magnet one shift for all transitions is crude, and those within an ion's own shell, which colour many such crystals, are missing. Local fields, which are strong in a molecule or a molecular ion, would lower the index most along its bonds, and can halve the birefringence. If p, d or f levels of I form a band edge, spin–orbit coupling mixes them, which can brighten a weak or forbidden transition, though not one that parity forbids.", "The remaining notes are on the crystal's structure and ground state.", "The crystal's strongest bonds, judged by their lengths, formed layers before its relaxation, and now form a three-dimensional network.", "The magnetic order is undecided, since the lowest states are too close to rank with confidence.", "The gap depends on the order: in r²SCAN+rVV10 and on the same k-points, another state, with a net moment of 1.0 μB per formula unit, has a gap that is 0.10 eV narrower."]}, "run_times": {"this_property": ["HSE06 single point with band energies (18 atoms, 18 k-points, bands at 9 k-points, spin-polarised): 2.1 min on 32 vCPUs (Intel Xeon).", "r²SCAN+rVV10 single point with independent-particle optics (18 atoms, 80 k-points, 40-point k-mesh for the optics, 183 bands, k·p interpolation between the k-points, spin-polarised): 4.4 min on 16 vCPUs (Intel Xeon).", "r²SCAN+rVV10 single point with independent-particle optics (18 atoms, 80 k-points, 1 k-point for the optics, 29 empty bands, spin-polarised): 3.0 min on 16 vCPUs (Intel Xeon).", "Together these used 3.1 vCPU-hours."]}}